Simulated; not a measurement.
{"formula": "Sr5Al3F19", "space_group": "I4/m", "property": "orbital make-up of the electronic states", "method": {"name": "r²SCAN, with Löwdin's projections of the states", "program": "our DFT code", "known_error": "In our tests on 61 crystals, our DFT code and VASP agreed within 0.05 eV on a centre and 1 point on a share nine times in ten, but another choice of orbitals often changes a share by 10 to 60% of itself, and typically moves a centre by 0.1 eV, or by 0.3 for an early metal's d and 0.7 for a metal's p."}, "notes": ["Our DFT code projects the states on free atoms' orbitals, made orthogonal by Löwdin's method, and our own script averages over energy, so counts and shares are approximate.", "A shell's centre is the mean energy of the middle 80% of its filled states, over all its element's atoms, and its marks are the means around their 10% and 90% points. Its count includes its share of the bonds, so a formally empty shell has one too.", "What a shell has below the lowest energy that is counted, as in the 2s bands of N, O and F, is left out, so its count can be short.", "Energies are from the valence-band top, and states are counted down to −12 eV. A shell may have gaps between its marks, so its centre is a mean and needn't be a level. Weight in a distant band can pull a mark far out, and the centre too.", "The shares of the highest filled and the lowest empty state are means over any states that are degenerate with them. Those within 0.3 eV can differ, since a flatter band nearby can outweigh that state.", "The empty d shell of Sr is projected on for the shares, and not for the counts.", "The d shell of Sr is wide enough to take in part of the neighbours' states, so its weight in the filled states can be too high.", "The remaining notes are on the crystal's structure and ground state.", "The gap of a halide in r²SCAN is typically 25 to 35% too narrow, by our tests."], "caution": "Some of these results are doubtful; see the notes after them.", "values": {"filled_shells": {"Al 3p": {"electrons_per_atom": 0.5, "centre_eV": -3.07, "lower_mark_eV": -4.5, "upper_mark_eV": -1.7}, "F 2p": {"electrons_per_atom": 5.7, "centre_eV": -1.62, "lower_mark_eV": -3.5, "upper_mark_eV": -0.3}}, "shares_within_0.3_eV_of_the_valence_band_top_percent": {"F 2p": 97, "Sr 4d": 1, "the rest": 1}, "shares_within_0.3_eV_of_the_conduction_band_bottom_percent": {"Sr 4d": 8, "F 2p": 2, "Al 3p": 1, "the rest": 89}, "shares_of_the_highest_filled_state_percent": {"F 2p": 97, "Sr 4d": 2, "the rest": 2}, "shares_of_the_lowest_empty_state_percent": {"Sr 4d": 6, "F 2p": 1, "Al 3p": 1, "the rest": 92}}, "structure": {"cell": {"a": 14.052, "c": 7.151}, "sites": [["Sr", "4d", 0, 0.5, 0.25], ["Sr", "8h", 0.0544, 0.2178, 0], ["Sr", "8h", 0.2535, 0.4239, 0], ["Al", "4e", 0, 0, 0.2523], ["Al", "8h", 0.1788, 0.6593, 0], ["F", "2a", 0, 0, 0], ["F", "2b", 0, 0, 0.5], ["F", "8h", 0.0728, 0.3831, 0], ["F", "8h", 0.1151, 0.5476, 0], ["F", "8h", 0.2327, 0.2457, 0], ["F", "16i", 0.047, 0.8818, 0.2406], ["F", "16i", 0.0949, 0.7009, 0.1748], ["F", "16i", 0.1051, 0.2441, 0.3276]], "relaxed_in": "r²SCAN", "starting_structure": "a calculated one from the Materials Project"}, "ground_state": {"method": "r²SCAN", "program": "our DFT code", "energy_above_hull_meV_per_atom": 12, "magnetic_order": "none"}, "notes_on_the_results": {"notes": ["The rest of the states lies in shells that aren't named, such as most elements' outer s, or in no orbital, as between the atoms. At the conduction-band bottom it is so large that the named shells are a poor description. Most metals' empty p shells aren't projected on, so their neighbours' counts and shares take in part of that weight."]}, "run_times": {"this_property": ["Our DFT code, r²SCAN single point with density of states, 2 runs (54 atoms, 4×4×4 k-mesh, 9×9×9 k-mesh for the density of states): 3.6 min each on 16 vCPUs (Intel Xeon).", "Of these, the runs added for the analysis of the shells (methods run: r²SCAN) used 58 vCPU-minutes.", "Of these, the runs added for the analysis of the band edges (methods run: r²SCAN) used 57 vCPU-minutes.", "A calculation may also rest on runs that weren't added for it."]}}